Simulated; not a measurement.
{"formula": "UB2", "space_group": "P6/mmm", "property": "relaxed structure and ground state", "method": {"name": "vdW-DF3-opt2", "program": "VASP 6.6.1", "in_general": "The crystal is relaxed with density functional theory in VASP, a plane-wave PAW code, using vdW-DF3-opt2, a nonlocal van der Waals functional, with spin. DFT starts from a learned potential's guess (PET-MAD or PET-OMat) where that lies near the starting structure, and from the starting structure too where the guess goes far. A few collinear magnetic orders are tried wherever a moment survives, and the relaxation keeps the starting symmetry unless such an order lowers it. All this is at 0 K, for perfectly ordered crystals, without zero-point energy, spin–orbit coupling or a Hubbard U. VASP gives the energies, forces and stresses, and our own optimiser moves the atoms and the cell, with the stress corrected for the finite cutoff.", "caveats": ["Spin–orbit coupling, which is left out, splits the 5f bands of uranium, and DFT can miss strong correlation in them, so the real states at the Fermi level may be quite different."]}, "notes": ["Uranium has no stable isotope, so this crystal is radioactive."], "values": {"volume_Å3_per_atom": 10.94, "density_g_per_cm3": 13.13, "formation_energy_eV_per_atom": -0.606, "band_gap_eV": 0.0, "magnetic_order": "none"}, "structure": {"cell": {"a": 3.072, "c": 4.016}, "sites": [["U", "1a", 0, 0, 0], ["B", "2d", "1/3", "2/3", 0.5]], "relaxed_in": "vdW-DF3-opt2", "starting_structure": "a measured one from the Crystallography Open Database", "before_relaxation": {"space_group": "P6/mmm", "cell": {"a": 3.13, "c": 3.989}, "sites": [["U", "1a", 0, 0, 0], ["B", "2d", "1/3", "2/3", 0.5]]}}, "measured": ["Measured at an unlisted temperature: a = 3.130 Å and c = 3.989 Å (Toth et al., Monatshefte für Chemie - Chemical Monthly, 1961; COD 1510847). The relaxed volume is 3.0% smaller."], "notes_on_the_results": {"notes": ["Relaxed UB₂: space group P6/mmm, 3 atoms in the primitive cell, 10.94 Å³ per atom, 13.13 g/cm³", "Neighbours: U has 12 B at 2.68 Å and 6 U at 3.07 Å. B has 3 B at 1.77 Å and 6 U at 2.68 Å.", "Formation energy: −0.606 eV per atom, from α-U (space group Cmcm) and α-rhombohedral B (space group R-3m).", "Magnetism: no moments. No lower state came from starting with parallel spins.", "Band gap (vdW-DF3-opt2): none, so it is a metal. The density of states at the Fermi level, averaged over about 0.1 eV, is 0.84 per eV per atom. Spin–orbit coupling, which is left out, splits the 5f bands of uranium, and DFT can miss strong correlation in them, so the real states at the Fermi level may be quite different."]}, "run_times": {"this_calculation": ["VASP, vdW-DF3-opt2 single point, 3 runs (3 atoms, light settings): from 27 s (180 k-points, spin-polarised) to 32 s (800 k-points, spin-polarised) on 16 vCPUs, summing to 88 s.", "The learned potential PET-OMat, finite-difference Hessian to precondition DFT's relaxation, 2 runs (3 atoms): 10 to 11 s each on 4 vCPUs (AMD EPYC).", "VASP, vdW-DF3-opt2 relaxation, 2 runs (3 atoms, 3 steps): 63 s (800 k-points) and 80 s (3,757 k-points) on 16 vCPUs (AMD EPYC).", "VASP, vdW-DF3-opt2 single point with band energies (3 atoms, 1,690 k-points, bands at 255 k-points): 29 s on 16 vCPUs (AMD EPYC).", "Together these used 71 vCPU-minutes."]}}